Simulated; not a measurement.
{"formula": "Sc2(TeO3)3", "space_group": "P6_3/m", "property": "spin–orbit splittings at the band edges", "method": {"name": "r²SCAN with spin–orbit coupling", "program": "dft", "known_error": "In our tests on 11 semiconductors with no atom heavier than tellurium, r²SCAN's split-off energies were typically 5% under the measured ones (in Carrier and Wei, arXiv:cond-mat/0403409), while its gaps are usually too narrow, and its spin splittings have had only one test against measurement (Sakano et al., arXiv:1205.3005)."}, "notes": ["The bands, and so the gap, were made self-consistent with spin–orbit coupling, with no atom moved.", "The crystal has an inversion, which with time reversal keeps every level twofold, so no band's spins are split.", "The remaining notes are on the crystal's structure and ground state.", "The gap in r²SCAN is typically 20 to 30% too narrow, by our tests."], "caution": "The crystal's structure or ground state is in some doubt; see the notes after the results.", "values": {"r²SCAN_gap_without_the_coupling_eV": 4.26, "r²SCAN_gap_with_the_coupling_eV": 4.24, "valence_top_at": "H", "conduction_bottom_at": "K", "valence_spin_splitting_meV": 0, "valence_spin_splitting_coefficient_α_eV_Å": 0, "conduction_spin_splitting_meV": 0, "conduction_spin_splitting_coefficient_α_eV_Å": 0}, "structure": {"cell": {"a": 8.428, "c": 7.689}, "sites": [["Sc", "4f", "1/3", "2/3", 0.0476], ["Te", "6h", 0.2913, 0.0242, 0.25], ["O", "6h", 0.1278, 0.5225, 0.25], ["O", "12i", 0.1791, 0.76, 0.5671]], "relaxed_in": "r²SCAN", "starting_structure": "a guess, made by putting other elements into another crystal's structure, and relaxing or resizing it with learned potentials"}, "ground_state": {"method": "r²SCAN", "program": "dft", "energy_above_hull_meV_per_atom": 14, "magnetic_order": "none"}, "notes_on_the_results": {"notes": ["Without the coupling, neither edge is a threefold level that lies clear of the other bands, so no split-off energy is given.", "The remaining notes are on the crystal's structure and ground state.", "The crystal lies 14 meV per atom above another structure of this formula, one built by analogy with a form of In₂Te₃O₉, in space group Pnma.", "Another structure of this formula, a measured one (COD 4338818) in space group P2_1/c, lies 7 meV per atom below the crystal."]}, "run_times": {"this_property": ["r²SCAN+SOC single point with band energies (28 atoms, 3×3×3 k-mesh, with a search for the band edges over many further k-points): 16 s on 16 vCPUs (AMD EPYC)."]}}